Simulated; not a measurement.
{"reaction": "[Ge(OH)₃(H₂O)₂]⁺ + 2 e⁻ ⇌ [Ge(OH)₃]⁻ + 2 H₂O", "what": "Reduction of Ge(IV) with only water's ligands, at a net charge of +1, to Ge(II), with no proton", "about": "An equilibrium in water at 25 °C and infinite dilution, of the sort that decides what wet etches, cleans and polishes dissolve and keep in solution. A complex here has one central atom, and is given in its lowest form found, with whatever number of bound waters that has. Ions and ligands are crossed to fill series, so many of these species would really precipitate, polymerise or react further, or form too slowly to be seen, and none of that is considered.", "series": ["Reduction of M(IV) with only water's ligands, at a net charge of +1, to M(II), with no proton", "Reduction of Ge(IV) with only water's ligands, at a net charge of q, to Ge(II), with no proton"], "method": {"solvent": "There are two models of the water, both inside a continuum. The fuller one gives each solute 12 explicit outer waters, beyond any that are bound to its centre. The other has no outer waters. The continuum has no hydrogen bonds, and hydrates small or highly charged ions too weakly, so without outer waters a reaction that neutralises charge is often too favourable by many powers of ten.", "structures": "The learned potential OrbMol-v2, with a cheap continuum and corrections from DFT, searched the number of bound waters, the donors, the protons' places, the shape and the conformation. The lowest forms were then relaxed in B3LYP-D4 by PySCF, in C-PCM water with SMD's radii, with def2-SVP on H to F, def2-TZVP on heavier atoms (less the main groups' f functions), and diffuse functions on N, chalcogens and halogens. They were ranked by their free energy in ωB97M-V, the main method, less 8 kJ/mol for each bound water, which is our estimate of its gain from outer waters. The lowest was given outer waters, as were any close second and any likely form with one or two more bound waters, which may last only among outer ones. The lowest of those was then taken, by that method and the potential's vibrations, or by DFT's own where those were in doubt. It's used in every method. The model with no outer waters uses the form from which that cluster was begun, which needn't be its own lowest. Except under its clusters, a species is described below as it is with no outer waters.", "outer_waters": "The learned potential searched about 250 arrangements of the outer waters on that form, and B3LYP-D4 relaxed the whole of the likeliest cluster in which the solute keeps its protons and ligands. Its vibrations are from one-sided differences of DFT's forces, less the potential's estimate of their anharmonic error. A solute X has the chemical potential of X(H₂O)₁₂, less that of (H₂O)₁₂ at a twelfth of the liquid's concentration. One minimum so stands for the liquid's many arrangements. Bound waters may come off as it relaxes, which leaves more than 12 outer ones, and those further ones are subtracted at water's own chemical potential. The solute's conformation isn't searched again among the waters, so it may keep an inner hydrogen bond that they would really open. A free ligand, or an ion with only water's ligands, usually has the mean of two or three independent searches. Any CCSD(T) value with outer waters is ωB97M-V's, plus what CCSD(T) changes in the reaction without them, in which each proton is for this counted as H₃O⁺ less H₂O. There is none if a species has another form among the waters.", "free_energies": "All methods share the terms for nuclear motion: a rigid rotor with B3LYP-D4's unscaled harmonic vibrations, from differences of its forces, with Grimme's free-rotor entropy for modes under about 100 cm⁻¹. Small imaginary wavenumbers, which waters' nearly free turns often give, count as real. The terms include the spin's multiplicity and the symmetry number, which for a complex and its clusters is that of its donors on the nearest ideal polyhedron, halved if it's chiral and its ligand isn't. A linear complex has the whole molecule's, if that is larger. Other forms, conformers and orbital degeneracy aren't counted. Solutes are at 1 mol/L, and water is the pure liquid.", "energies": "Final energies are single points by PySCF, in the def2-TZVPD basis with density fitting, in SMD's continuum of water at 25 °C, with SMD18's radii for Br and I and at least 2 Å for each metal. Elements past Kr have def2's scalar-relativistic core potentials, and there is no other relativity, no spin–orbit coupling and no counterpoise correction. The second continuum is C-PCM, with 1.2 times the van der Waals radii (1.32 Å for H, and at least 2.4 Å for metals) and no surface tensions. The values in a vacuum are on the same structures. There most ions with two or more negative charges don't bind their last electrons, which only the basis holds in. CCSD(T) is a composite estimate of its basis limit in a vacuum, with ωB97M-V's solvation energy added: Hartree–Fock in quadruple zeta, MP2's correlation extrapolated from triple and quadruple zeta (both by PySCF), and Psi4's DLPNO-CCSD(T) less its local MP2 in triple zeta, with its normal cut-offs, but for a tight one on pairs and looser ones on triples. The bases are jun-cc-pV(n+d)Z for H, B to F and Al to Cl, cc-pwCVnZ for the d block, and aug-cc-pwCVnZ less its highest diffuse shell for the heavier p block, with core potentials from Cu on. The d block's outer cores and the heavier p block's d shells are correlated, and other cores are frozen. On 14 small reactions of ours, the local approximation was 0.014 eV (0.6% of their mean size) from canonical CCSD(T) on average, and at most 0.04 eV (3%), and bound every complex a little too weakly.", "water": "With outer waters, a water molecule's chemical potential is the step from (H₂O)₁₂ to (H₂O)₁₃, by the means of about 16 searches of each. Without them, it's that of one molecule in the continuum, at 55.34 mol/L.", "protons": "With outer waters, the proton's chemical potential is calculated, as the step from (H₂O)₁₂ to H⁺(H₂O)₁₂. Without them it isn't calculated: its hydration free energy is −1112.5 kJ/mol, which Tissandier and colleagues derived from measurements (as given by Kelly, Cramer and Truhlar, J. Phys. Chem. B 111, 408).", "electrons": "The electron is at the standard hydrogen electrode, with H₂ gas at 1 bar calculated in the same method.", "properties": "Charges, spins and Wiberg's bond orders are of ωB97M-V's orbitals in SMD, in intrinsic atomic orbitals that are built on the free atoms' Hartree–Fock orbitals. The frontier levels are that calculation's too, where the lowest empty one is often a diffuse state, and the dipole is about the centre of mass.", "tests": "Of 464 species that were searched again with twice the starts, 13 came out over 14 kJ/mol lower with outer waters, which is 2.5 powers of ten in a constant, and 13 as much higher. The largest fall was 25 kJ/mol. Of 925 searches of outer waters on ions that had several, 1 ended over 25 kJ/mol above their middle one, or the lower of two. Such a stray is left out, but wouldn't be noticed in a complex with a ligand, which nearly always has only one. In 189 reactions with no outer waters, ωB97M-V/def2-QZVPPD was 2.9 kJ/mol from the main method on average (4.2% of their free energies' mean size). In 189 reactions with no outer waters, ωB97M-V by Psi4 was 0.9 kJ/mol from the main method on average (1.3% of their free energies' mean size).", "runs": "The runs below include those on rival forms, whose warnings needn't apply to the forms that are used."}, "results": [{"model": "with 12 outer waters", "equation": "[Ge(OH)₃(H₂O)₂]⁺ + 2 e⁻ ⇌ [Ge(OH)₃]⁻ + 2 H₂O", "known_error": "Against 76 potentials that were measured, or follow from measured constants, ωB97M-V's values with 12 outer waters were 0.20 V off on average (34% of their mean size), with a mean error of +0.12. The other methods' average misses were: PBE0-D3(BJ) 0.19, r²SCAN-D4 0.31, CCSD(T) 0.08 (on 12). Between like-charged cases that differ only in the ion or the ligand, the 104 changes were off by 35% of their measured mean size, and 96% of the 83 of 0.2 V or more had the right sign. Within one oxidation state, the 46 changes were off by 14% of their measured mean size, and 100% of the 35 of 0.2 V or more had the right sign. The check of ωB97M-V, whose marks were 0.3 V, 50% and 85%, was passed. For the 47 with only water's ligands, the mean error was +0.14, with a standard deviation of 0.27. Too few have this case's charges or this ion to give an error for those.", "scatter": "Independent searches of one solute's outer waters scatter by about 6 kJ/mol, which here is a standard deviation of about 0.03 in the value.", "standard potential against the hydrogen electrode, in V": {"ωB97M-V": -0.5, "PBE0-D3(BJ)": -0.4, "r²SCAN-D4": -0.51, "CCSD(T)": -0.46}, "agreement": "The 4 methods agree in sign, and span 0.11, or 22% of ωB97M-V's value. They share the structures and the model of the water, whose errors aren't in that spread."}, {"model": "with no outer waters", "equation": "[Ge(OH)₃(H₂O)₂]⁺ + 2 e⁻ ⇌ [Ge(OH)₃]⁻ + 2 H₂O", "known_error": "Against 76 potentials that were measured, or follow from measured constants, ωB97M-V's values with no outer waters were 0.47 V off on average (83% of their mean size), with a mean error of +0.43. The other methods' average misses were: PBE0-D3(BJ) 0.36, r²SCAN-D4 0.27, LC-ωPBE-D3(BJ) 0.44, CCSD(T) 0.29 (on 12). Between like-charged cases that differ only in the ion or the ligand, the 104 changes were off by 29% of their measured mean size, and 99% of the 83 of 0.2 V or more had the right sign. Within one oxidation state, the 46 changes were off by 18% of their measured mean size, and 100% of the 35 of 0.2 V or more had the right sign. The check of ωB97M-V, whose marks were 0.3 V, 50% and 85%, was missed. For the 47 with only water's ligands, the mean error was +0.43, with a standard deviation of 0.37. Too few have this case's charges or this ion to give an error for those.", "standard potential against the hydrogen electrode, in V": {"ωB97M-V": -0.11, "PBE0-D3(BJ)": -0.24, "r²SCAN-D4": -0.29, "LC-ωPBE-D3(BJ)": -0.34, "CCSD(T)": -0.18}, "agreement": "The 5 methods agree in sign, and span 0.23, or 209% of ωB97M-V's value. They share the structures and the model of the water, whose errors aren't in that spread.", "in_another_continuum": {"ωB97M-V in C-PCM": -0.06}}], "free_energy's_parts_kJ_per_mol, with H₂ as the reductant": {"ωB97M-V energy in a vacuum": 2359.6, "ωB97M-V SMD solvation": 1.3, "the protons' cited hydration": -2225.1, "B3LYP-D4 nuclear motion, with spin and symmetry": -114.2, "total with no outer waters": 21.6, "ωB97M-V change to the model with outer waters": 74.7, "total with 12 outer waters": 96.3}, "species": [{"species": "[Ge(OH)₃(H₂O)₂]⁺", "spin": "singlet", "coordination_number": 5, "shape": "trigonal bipyramidal", "opposite_each_other": ["H₂O and H₂O"], "bonds_to_the_centre": [{"donor": "OH", "B3LYP-D4_lengths_Å": [1.769, 1.771, 1.772], "ωB97M-V_bond_orders": [0.79, 0.79, 0.78]}, {"donor": "H₂O", "B3LYP-D4_lengths_Å": [2.023, 2.044], "ωB97M-V_bond_orders": [0.39, 0.38]}], "ωB97M-V_charges_e": {"Ge": 1.78, "OH, on average": -0.44, "H₂O, on average": 0.26}, "most_positive_proton": {"on": "O", "ωB97M-V_charge_e": 0.46, "B3LYP-D4_bond_length_Å": 0.975}, "ωB97M-V_levels_eV": {"highest filled": -11.802, "lowest empty": 0.282}, "ωB97M-V_dipole_D": 2.93, "ωB97M-V_SMD_solvation_energy_kJ_per_mol": -369.7, "CCSD_T1_diagnostic": 0.012, "B3LYP-D4_zero_point_energy_kJ_per_mol": 241.9, "symmetry_number": 6, "searched": {"relaxations by the learned potential": 264, "constitutions ranked by DFT": 7, "forms that DFT began to relax": 6}, "other_forms": [{"form": "[Ge(OH)₃(H₂O)₃]⁺", "spin": "singlet", "shape": "octahedral", "donors": {"OH": 3, "H₂O": 3}, "free_energy_above_it_with_no_outer_waters_kJ_per_mol": {"ωB97M-V": 19.2, "PBE0-D3(BJ)": 23.7, "r²SCAN-D4": 16.2, "LC-ωPBE-D3(BJ)": 25.3}}], "B3LYP-D4_harmonic_wavenumbers_cm⁻¹": "134 151 164 193 221 227 237 242 249 258 278 290 356 392 509 524 664 716 721 762 778 948 977 990 1587 1600 3698 3700 3769 3771 3777 3778 3781", "B3LYP-D4_atoms_Å": "Ge 0.000 0.000 0.000; O -0.033 0.118 -1.765; O -1.486 -0.395 0.879; O -0.228 2.022 0.193; O 1.519 0.217 0.886; O 0.209 -1.995 -0.257; H 0.983 -2.293 -0.770; H -1.087 2.395 -0.078; H -0.025 2.390 1.073; H 0.078 1.031 -2.078; H -1.890 0.385 1.293; H 0.174 -2.542 0.550; H 1.971 -0.627 1.050", "forms_compared_with_outer_waters": {"about": "Each is from its own search, and as DFT left it. Their free energies are by ωB97M-V and the learned potential's vibrations, and are unsure by about 10 kJ/mol. ", "forms": [{"form": "[Ge(OH)₃(H₂O)₂]⁺", "spin": "singlet", "shape": "trigonal bipyramidal", "donors": {"OH": 3, "H₂O": 2}, "free_energy_kJ_per_mol": 0}, {"form": "[Ge(OH)₃(H₂O)₃]⁺", "spin": "singlet", "shape": "octahedral", "donors": {"OH": 3, "H₂O": 3}, "free_energy_kJ_per_mol": 14}]}, "its_clusters_with_outer_waters": [{"hydrogen_bonds_given_to_the_outer_waters": 7, "hydrogen_bonds_taken_from_them": 4, "ωB97M-V_charge_on_them_e": 0.44, "B3LYP-D4_bonds_to_the_centre_Å": {"OH": [1.775, 1.783, 1.791], "H₂O": [1.944, 2.064]}, "ωB97M-V_chemical_potential_less_that_with_no_outer_waters_kJ_per_mol": -30.3}, {"hydrogen_bonds_given_to_the_outer_waters": 7, "hydrogen_bonds_taken_from_them": 5, "ωB97M-V_charge_on_them_e": 0.39, "B3LYP-D4_bonds_to_the_centre_Å": {"OH": [1.778, 1.786, 1.797], "H₂O": [1.974, 1.996]}, "ωB97M-V_chemical_potential_less_that_with_no_outer_waters_kJ_per_mol": -39.7}], "the_first_cluster's_B3LYP-D4_atoms_Å": "Ge 0.000 0.000 0.000; O 0.311 -0.387 -1.721; O -1.662 -0.230 0.602; O -0.464 1.948 -0.501; O 1.283 0.694 1.012; O 0.395 -1.832 0.514; H 1.337 -2.154 0.311; H -0.753 2.010 -1.456; H 0.311 2.569 -0.370; H -0.064 0.282 -2.339; H -2.165 0.616 0.720; H -0.242 -2.528 0.101; H 1.917 0.041 1.418; O -1.181 -3.563 -0.528; H -1.893 -3.027 -0.941; H -0.697 -4.019 -1.259; O 1.693 -3.414 -4.170; H 2.076 -2.677 -3.632; H 1.109 -2.981 -4.811; O 2.362 -5.329 -0.470; H 1.626 -5.263 -1.126; H 1.973 -5.765 0.303; O 0.378 -4.904 -2.336; H -0.005 -5.678 -2.776; H 0.816 -4.371 -3.053; O 2.801 -2.679 -0.028; H 2.916 -2.294 -0.930; H 2.704 -3.659 -0.153; O -3.102 -1.653 -1.245; H -2.666 -1.123 -0.531; H -3.965 -1.911 -0.886; O -2.966 2.155 0.939; H -2.271 2.591 0.413; H -3.775 2.260 0.415; O -3.380 0.187 -3.284; H -3.328 -0.481 -2.556; H -4.189 0.690 -3.108; O 3.180 -0.920 2.052; H 3.180 -1.651 1.393; H 2.934 -1.337 2.892; O 1.724 3.268 0.212; H 1.888 2.384 0.613; H 2.406 3.374 -0.468; O -1.108 1.587 -3.029; H -0.922 2.141 -3.802; H -1.986 1.140 -3.183; O 2.654 -1.481 -2.483; H 3.287 -0.815 -2.790; H 1.829 -0.988 -2.233"}, {"species": "[Ge(OH)₃]⁻", "spin": "singlet", "coordination_number": 3, "shape": "trigonal pyramidal", "bonds_to_the_centre": [{"donor": "OH", "B3LYP-D4_lengths_Å": [1.905, 1.911, 1.927], "ωB97M-V_bond_orders": [0.68, 0.67, 0.65]}], "ωB97M-V_charges_e": {"Ge": 0.75, "OH, on average": -0.58}, "most_positive_proton": {"on": "O", "ωB97M-V_charge_e": 0.376, "B3LYP-D4_bond_length_Å": 0.969}, "ωB97M-V_levels_eV": {"highest filled": -7.927, "lowest empty": 1.351}, "ωB97M-V_dipole_D": 6.01, "ωB97M-V_SMD_solvation_energy_kJ_per_mol": -306.7, "CCSD_T1_diagnostic": 0.0161, "B3LYP-D4_zero_point_energy_kJ_per_mol": 98.7, "B3LYP-D4_symmetric_stretch_of_the_bonds_to_the_centre_cm⁻¹": 517, "symmetry_number": 3, "searched": {"relaxations by the learned potential": 264, "constitutions ranked by DFT": 6, "forms that DFT began to relax": 7}, "B3LYP-D4_harmonic_wavenumbers_cm⁻¹": "101 160 179 243 260 277 446 476 517 800 808 852 3792 3799 3801", "B3LYP-D4_atoms_Å": "Ge 0.000 0.000 0.000; O 1.073 0.090 -1.598; O 0.769 1.584 0.725; O -1.427 1.077 -0.674; H -2.177 0.505 -0.898; H 1.555 1.354 1.243; H 1.187 -0.807 -1.947", "its_clusters_with_outer_waters": [{"hydrogen_bonds_given_to_the_outer_waters": 3, "hydrogen_bonds_taken_from_them": 5, "ωB97M-V_charge_on_them_e": -0.35, "B3LYP-D4_bonds_to_the_centre_Å": {"OH": [1.888, 1.905, 1.926]}, "ωB97M-V_chemical_potential_less_that_with_no_outer_waters_kJ_per_mol": 14.7}, {"hydrogen_bonds_given_to_the_outer_waters": 3, "hydrogen_bonds_taken_from_them": 5, "ωB97M-V_charge_on_them_e": -0.34, "B3LYP-D4_bonds_to_the_centre_Å": {"OH": [1.887, 1.919, 1.942]}, "ωB97M-V_chemical_potential_less_that_with_no_outer_waters_kJ_per_mol": 4.1}, {"hydrogen_bonds_given_to_the_outer_waters": 3, "hydrogen_bonds_taken_from_them": 5, "ωB97M-V_charge_on_them_e": -0.34, "B3LYP-D4_bonds_to_the_centre_Å": {"OH": [1.889, 1.903, 1.936]}, "ωB97M-V_chemical_potential_less_that_with_no_outer_waters_kJ_per_mol": 3.6}], "the_first_cluster's_B3LYP-D4_atoms_Å": "Ge 0.000 0.000 0.000; O 0.852 -0.494 -1.656; O 1.426 1.065 0.679; O -0.829 1.521 -0.751; H -1.621 1.214 -1.240; H 1.936 0.525 1.324; H 1.404 -1.293 -1.505; O 2.407 -2.773 -0.942; H 2.007 -2.894 -0.052; H 2.174 -3.576 -1.432; O 1.203 -2.786 1.583; H 0.379 -2.307 1.370; H 0.923 -3.585 2.057; O 2.923 2.842 -0.690; H 3.217 3.474 -0.018; H 2.379 2.179 -0.187; O -1.105 -1.125 -3.407; H -0.356 -0.944 -2.773; H -1.205 -2.088 -3.410; O -3.891 0.947 2.225; H -3.670 0.684 3.131; H -3.672 0.160 1.674; O 0.350 2.732 2.577; H -0.572 2.846 2.244; H 0.777 2.199 1.858; O -3.171 -1.125 0.527; H -3.484 -2.033 0.663; H -2.195 -1.172 0.606; O -2.090 2.880 1.272; H -2.729 2.223 1.628; H -1.654 2.414 0.512; O 0.752 0.755 4.411; H -0.064 0.245 4.522; H 0.513 1.492 3.790; O -3.095 0.215 -2.005; H -2.454 -0.316 -2.533; H -3.230 -0.305 -1.187; O 1.831 1.211 -3.507; H 1.443 0.886 -4.332; H 1.488 0.590 -2.811; O 2.560 -0.561 2.728; H 1.928 -0.165 3.372; H 2.132 -1.390 2.431"}], "run_times": ["a search by a learned potential (OrbMol-v2, with a cheap continuum), with single points by B3LYP-D4 in C-PCM water in PySCF, 3 runs (3 to 16 atoms): 18 to 116 s each on 8 vCPUs (AMD EPYC, Intel Xeon).", "relaxation of the likeliest forms by B3LYP-D4 in C-PCM water, in PySCF (16 atoms): 322 s on 8 vCPUs (Intel Xeon).", "a search by a learned potential (OrbMol-v2, with a cheap continuum), with single points and forces by B3LYP-D4 in C-PCM water in PySCF, 2 runs (10 to 16 atoms): 77 to 108 s each on 8 vCPUs (AMD EPYC, Intel Xeon).", "relaxation of the likeliest forms by B3LYP-D4 in C-PCM water, in PySCF, 3 runs (3 to 10 atoms): 17 to 206 s each on 4 vCPUs (AMD EPYC).", "vibrations by B3LYP-D4 in C-PCM water, in PySCF, 4 runs (2 to 13 atoms): 5 to 431 s each on 4 vCPUs (AMD EPYC).", "def2-TZVPD single points in PySCF, in four functionals in SMD water, and in ωB97M-V also in C-PCM and a vacuum, 8 runs (2 to 16 atoms): 5 to 245 s each on 4 vCPUs (AMD EPYC).", "vibrations by B3LYP-D4 in C-PCM water, in PySCF (16 atoms): 194 s on 16 vCPUs (AMD EPYC).", "a search of outer waters by a learned potential (OrbMol-v2, with a cheap continuum), 7 runs (43 to 52 atoms): 368 to 1,060 s each on 32 vCPUs (AMD EPYC, Intel Xeon).", "relaxation with outer waters by B3LYP-D4 in C-PCM water, in PySCF, 7 runs (43 to 52 atoms): 505 to 1,389 s each on 16 vCPUs (AMD EPYC, Intel Xeon).", "def2-TZVPD single points in PySCF, in three functionals in SMD water, 7 runs (43 to 52 atoms): 434 to 1,070 s each on 16 vCPUs (AMD EPYC, Intel Xeon).", "vibrations with outer waters by B3LYP-D4 in C-PCM water, in PySCF, 7 runs (43 to 49 atoms): 1,239 to 1,769 s each on 32 vCPUs (AMD EPYC, Intel Xeon).", "a search for forms with more bound waters by a learned potential (OrbMol-v2, with a cheap continuum), with single points by B3LYP-D4 in C-PCM water in PySCF (10 atoms): 30 s on 8 vCPUs (AMD EPYC).", "relaxation by B3LYP-D4 in C-PCM water, in PySCF (2 atoms): 17 s on 4 vCPUs (AMD EPYC)."]}